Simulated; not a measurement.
{"formula": "LiAsF6·H2O", "space_group": "Imma", "property": "lattice thermal conductivity", "of": {"temperature_K": 600}, "method": {"name": "the phonons' Boltzmann equation with three-phonon, four-phonon and isotope scattering, and wave-like tunnelling between branches, on forces from r²SCAN", "program": "The DFT code, phono3py 4.13 and FourPhonon 1.3, with our own scripts for the force constants", "known_error": "In our tests near 300 K, some in PBEsol, crystals that were too anharmonic for this method or had imaginary modes came out at 0.3 to 4 times the measured value."}, "notes": ["An element's sites are numbered in the order in which the structure lists them.", "Wavevectors q are in the reciprocal axes of the conventional cell. After ≡ comes the shortest equivalent one.", "The remaining notes are on the crystal's structure and ground state.", "The gap of a halide in r²SCAN is typically 25 to 35% too narrow, by our tests."], "caution": "Some of these results are doubtful; see the notes after them.", "values": {"conductivity_W_per_m_K": null}, "structure": {"cell": {"a": 7.406, "b": 10.491, "c": 6.13}, "sites": [["Li", "4c", 0.25, 0.25, 0.25], ["H", "8h", 0, 0.1766, 0.5142], ["As", "4a", 0, 0, 0], ["O", "4e", 0, 0.25, 0.418], ["F", "8h", 0, 0.0293, 0.7221], ["F", "16j", 0.1663, 0.1157, 0.035]], "relaxed_in": "r²SCAN", "starting_structure": "a measured one from the Crystallography Open Database"}, "ground_state": {"method": "r²SCAN", "program": "dft", "energy_above_hull_meV_per_atom": 0, "magnetic_order": "none"}, "notes_on_the_results": {"notes": ["The conductivity isn't settled, since the calculation gives its phonons a mean width of 48.2% of their frequencies, counting none as over 100%, which is too wide for the method, whose limit is 8%. That width may be the method's error, since the crystal has stiff bonds, with phonons up to 3750 cm⁻¹, and where such bonds swing, as in a molecular ion, this method can overstate four-phonon scattering. Without four-phonon scattering, whose calculated rates are unsure once they are so high, the mean width would be 6.7%. The fitted force constants give no imaginary phonon.", "The solution itself came to 1.65 W/(m K), as a mean over directions. That and the figures below may be far off, and count as no values. In our tests, crystals that were too anharmonic mostly came out at 0.4 to 0.9 times their measured conductivities, but CuI at 4 times. The force constants were fitted to the forces in 64 randomly displaced supercells, with Born charges found by perturbation theory with r²SCAN.", "By direction, the solution came to 0.89 W/(m K) along a, 2.50 along b and 1.57 along c.", "The heat capacity is 3.26 MJ/(m³ K). In displacements as large as classical thermal motion's, the cubic forces are 23% of the harmonic ones. The strongest bonds set that figure, which says little of a loosely held atom. Over all the modes, most of which carry little heat, the phonons' widths are on average 48.2% of their frequencies, and would be 6.7% without four-phonon scattering. Four-phonon collisions make 49% of the scattering of those that carry the heat.", "Half of the heat is carried by phonons below 37 cm⁻¹, and nine tenths below 280, in a spectrum that reaches 3750 and whose widest gap runs from 1653 to 3676. Half is carried by free paths of over 2.7 nm, in modes that hold 0.40% of the heat capacity. Half is carried by phonons that are faster than 2.1 km/s, and half by those that live longer than 1.4 ps. These medians follow whichever modes still carry the heat, so more scattering can raise them. Those figures are of the mean over directions. In the worst one, half of the heat is carried by modes that hold 0.29% of the heat capacity, and the carriers' velocities have a median component that way of 1.6 km/s, and their lifetimes a median of 0.88 ps. In the best, those are 0.19%, 1.6 km/s and 1.5 ps.", "By frequency, in steps of 50 cm⁻¹ from zero, the shares of the heat are 73, 11, 1, 2, 2, 1, 3 and 2%, with 5% above 400. By branch, counted from the lowest at each wavevector, the first 6 carry 24, 33, 19, 2, 1 and 1%, and the other 60 together 18%.", "These are the 8 modes with the largest shares of the heat on this mesh of 350 wavevectors, each with its number of equivalent wavevectors, its frequency, speed and lifetime, and their joint share: branch 3 at q = (0, 1/5, 0), ×2, 29 cm⁻¹, 4.5 km/s, 3.6 ps, 6.6%; branch 3 at q = (0, 0, 1/7), ×2, 25 cm⁻¹, 3.0 km/s, 4.2 ps, 4.7%; branch 1 at q = (0, 1/5, 1/7), ×4, 23 cm⁻¹, 2.1 km/s, 4.5 ps, 4.1%; branch 2 at q = (1/5, 1/5, 0), ×4, 28 cm⁻¹, 2.4 km/s, 2.8 ps, 3.8%; branch 2 at q = (0, 1/5, 0), ×2, 17 cm⁻¹, 2.6 km/s, 5.8 ps, 3.6%; branch 2 at q = (0, 1/5, 1/7), ×4, 24 cm⁻¹, 2.2 km/s, 3.2 ps, 3.2%; branch 2 at q = (1/5, 1/5, 1/7), ×8, 33 cm⁻¹, 2.2 km/s, 1.5 ps, 2.9%; branch 2 at q = (1/5, 2/5, 1/7), ×8, 41 cm⁻¹, 2.0 km/s, 1.8 ps, 2.2%. The modes nearest Γ also stand for the longer waves that the mesh misses, so their shares, and those of the lowest frequencies, depend on the mesh. The four-phonon rates are sampled at random, so the lifetime and share of a mode that is scattered mostly that way can be far off.", "It would be 32% higher without four-phonon scattering, the same with one isotope of each element, and the same by relaxation times. Tunnelling between modes gives 91% of it, or 1.5 W/(m K), which is left out of the shares of the heat above. In grains of 100 nm, whose walls scatter every phonon, it is 1.65 W/(m K), or 100% as much. That includes 1.5 W/(m K) of tunnelling, which was calculated again with the walls' scattering added to the modes' widths. Of the heat in those grains, tunnelling aside, half is carried below 38 cm⁻¹ and nine tenths below 308, and the lowest three branches carry 75%. With tunnelling, the conductivity within such a grain is 0.89 W/(m K) along a, 2.49 along b and 1.56 along c. Tunnelling isn't calculated again for the mean values without four-phonon scattering and with one isotope of each element, but is held at 1.5 W/(m K).", "By the fitted force constants, the lowest optical mode at Γ is 47 cm⁻¹, with 100% of its kinetic energy on F (78% on F2 and 22% on F1); and the lowest mode of the waves that double the cell, at the zone-boundary point q = (0, 0, 1) ≡ (0, 1, 0), is 39 cm⁻¹, with 62% of its kinetic energy on F (43% on F2 and 19% on F1) and 38% on As. Under 40 cm⁻¹ the fit can be off by tens of cm⁻¹, and can hide a weak instability. A mode can be low because its atoms are heavy, so these shares needn't show which atom is held most loosely.", "At 600 K its phonons are strongly damped. Heat then also shifts their frequencies, which is left out, and can change the value by a third or more. The widths and the four-phonon share may be too high, and the conductivity too low, since the crystal has stiff bonds, with phonons up to 3750 cm⁻¹, and where such bonds swing, as in a molecular ion, this method can overstate four-phonon scattering. Hydrogen's zero-point motion is large, and its effect on the force constants is left out. In our test, r²SCAN gave LiH 1.5 times its measured conductivity, and NaH 3 times a pressed pellet's.", "A separate calculation of its harmonic spectrum, by frozen waves, found no imaginary mode at its own wavevectors."]}, "run_times": {"this_property": ["Drawing of randomly displaced supercells: 3 s on 4 vCPUs (AMD EPYC).", "r²SCAN single point, 62 runs: from 7 s (66 atoms, 2×2×2 k-mesh) to 20 s (110 atoms, 2×2×2 k-mesh) on 16 vCPUs (AMD EPYC), summing to 11 min.", "r²SCAN single point, 6 runs: from 15 s (88 atoms, 2 k-points) to 16 s (66 atoms, 4 k-points) on 4 vCPUs (AMD EPYC), summing to 93 s.", "r²SCAN DFPT permittivity and Born charges with their ground state (22 atoms, 45 k-points, further k-points of its own for the field's response): 11 s on 16 vCPUs (AMD EPYC).", "phono3py and FourPhonon, phonon Boltzmann transport with three-phonon scattering and randomly sampled four-phonon processes, after a fit of force constants to given forces (22 atoms, 350 three-phonon q-points): 4.0 min on 16 vCPUs (AMD EPYC).", "Together these used 4.0 vCPU-hours."]}}